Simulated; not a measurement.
{"material": "amorphous SiO₂/largely crystalline HfO₂ with an oxide layer of 50% Ca and 50% Zr", "family": "dipole layers between amorphous silica and largely crystalline hafnia", "design": {"dopant": "Zr", "codopant": "Ca", "share": 50}, "added_cations_1e14_per_cm2": {"Ca": 3.63, "Zr": 3.63}, "method": "Learned potentials made this structure. NEP89 quenched the two films, and PET-MAD relaxed them, and then, with every mass set to 25 u, melted the middle of the stack at 5000 K, held it at 3200 K for 4.5 ps, cooled it to 1400 K in 9 ps and then to 100 K, and relaxed it. r²SCAN at 500 eV (PAW, Γ point, dipole correction) then relaxed it for up to 12 steps, towards 0.12 eV/Å. Atoms tagged 0 stayed where the potentials put them, and those tagged 2 moved as one body. The undoped stacks' and crystalline oxides' values were calculated beforehand in the DFT code, with the same PAW files. A threshold shift is the vacuum step of a blank, which is the same stack with a layer of HfO₂, less this stack's.", "check_against_measurements": "This method missed its check: for six elements, differences between mean shifts were 0.32 V off, where 0.25 was allowed and predicting no change gives 0.44. That supports a large change's direction, and not its size. The other quantities are unchecked. No measured shift was compared for Ca. No measured shift was compared for Zr.", "limits": "There is no silicon channel, gate metal or fixed charge, and the layer was put at the interface by hand. The potentials have no explicit long-range electrostatics. PET-MAD's energies favour large dipoles more than r²SCAN's do, so it probably exaggerates differences between layers. The slab's free faces can set its gap. The melt's height is fixed by an assumed volume for each oxide, which the added thickness mostly repeats.", "note": "This is one small glass. Its step scatters from glass to glass by 0.6 to 1.2 V, depending on the layer, so only the mean of many is a prediction. A state's shares are as the DFT code divides it among the atoms, and another division would give other shares.", "zero_of_the_shifts": "The blank only adds HfO₂ to HfO₂, which should shift nothing, yet its vacuum step lies 0.26 ± 0.05 V from that of the stack with no layer, for an unknown cause. So the zero of these shifts is unsure by about that much, and those from the blank were mostly more negative than the measured ones.", "threshold_shift_of_all_cells_V": {"mean": -0.482, "standard_error": 0.075, "cells": 127, "mean_from_the_stack_with_no_layer": -0.213}, "r2SCAN": {"vacuum_step_hafnia_less_silica_eV": -1.426, "slab_gap_eV": 4.161, "highest_filled_state_shares": {"O": 0.93, "Si": 0.04, "Hf": 0.0, "Zr": 0.0, "Ca": 0.02}, "lowest_empty_state_shares": {"O": 0.39, "Si": 0.0, "Hf": 0.61, "Zr": 0.0, "Ca": 0.0}, "threshold_shift_V": -0.254, "largest_force_left_eV_per_angstrom": 0.107, "dopants": {"Ca": {"effective_coordination_number": 4.79, "oxygen_bond_angstrom": 2.347, "share_of_its_oxygens_on_Si": 0.47, "share_of_its_oxygens_on_Hf": 0.59}, "Zr": {"effective_coordination_number": 5.24, "oxygen_bond_angstrom": 2.072, "share_of_its_oxygens_on_Si": 0.28, "share_of_its_oxygens_on_Hf": 0.67}}, "Si_O_Si_bridges": 43, "oxygens_on_one_Si": 10, "O_O_bonds": 0}, "structure_from_the_learned_potentials": {"cell_angstrom": [10.5, 10.5, 29.0], "elements": "O O Si O O Si O Si Si O O O Si O O O O O O O O O O Si O O O O O Si Si O Si Si O O O O Si O O O O Si Si O Si Si Si O O Si Si O Si O O O Si O O O Si O Si O O Si O O O Si O O Hf O O O Hf O Hf O O O O O O Hf O O Hf O O O O O Hf O Hf O Hf O Hf O Hf Hf O Hf Hf Hf O Hf O O Hf O O Hf O Hf O Hf O O O O O O O O Hf Hf O Hf O O O O Hf O Hf O O O O O Zr O O O O O Ca Zr Zr O Ca O Ca Zr O O Ca O", "tags": "10111001000001111011110001100110010111100010001010000010110100100001101012122121121112211211112112221122221222212121212211221221111211122221121211111111111111111111", "positions_angstrom": [[6.754, 6.94, 11.432], [4.267, 9.809, 8.916], [1.9, 1.78, 11.721], [9.486, 2.874, 13.962], [0.357, 2.268, 11.641], [1.011, 0.326, 6.869], [6.202, 9.382, 6.996], [5.684, 0.963, 12.412], [4.406, 6.244, 7.337], [1.91, 1.123, 5.767], [3.037, 5.492, 7.728], [6.726, 3.792, 5.308], [10.164, 8.204, 6.756], [1.222, 6.658, 9.944], [8.998, 0.696, 12.648], [1.898, 0.454, 12.692], [8.412, 3.17, 11.702], [7.624, 4.59, 7.726], [2.564, 9.286, 10.743], [6.548, 10.262, 13.068], [3.642, 5.305, 13.635], [2.474, 1.283, 10.246], [8.337, 10.475, 7.986], [10.288, 6.881, 9.297], [7.386, 8.302, 9.035], [1.916, 4.121, 9.496], [8.266, 9.072, 11.484], [5.408, 3.419, 7.59], [9.9, 5.67, 8.292], [2.991, 9.822, 12.252], [8.11, 9.858, 12.887], [10.489, 1.35, 7.574], [3.357, 1.663, 6.294], [2.15, 5.441, 10.475], [8.288, 2.269, 6.654], [1.472, 5.135, 11.956], [2.712, 2.957, 12.536], [3.647, 5.847, 10.712], [7.782, 7.823, 10.563], [9.252, 4.658, 5.804], [2.946, 2.609, 7.575], [0.332, 9.541, 6.143], [4.342, 0.214, 11.944], [2.288, 4.052, 7.903], [7.985, 3.82, 6.336], [8.599, 2.178, 9.29], [7.525, 2.573, 10.462], [4.647, 9.438, 7.375], [2.786, 10.324, 9.484], [0.233, 6.815, 6.121], [1.908, 10.267, 8.093], [6.268, 4.406, 8.579], [8.918, 1.454, 7.892], [4.84, 5.424, 5.972], [2.307, 4.433, 13.142], [10.433, 8.205, 8.37], [3.202, 8.658, 13.31], [6.58, 3.826, 10.036], [7.622, 9.087, 7.649], [9.139, 6.908, 10.436], [4.16, 0.255, 6.522], [5.475, 5.844, 8.546], [9.51, 2.212, 12.521], [4.175, 7.852, 7.128], [10.364, 5.351, 6.759], [8.543, 8.26, 6.596], [1.026, 4.237, 6.902], [4.46, 5.58, 15.059], [4.388, 4.247, 16.036], [4.233, 2.712, 5.378], [6.515, 1.465, 11.071], [5.255, 3.833, 5.993], [0.687, 7.413, 15.941], [6.876, 0.635, 23.632], [7.113, 2.346, 19.533], [6.879, 4.135, 23.642], [1.625, 0.633, 23.632], [8.321, 7.604, 19.781], [2.92, 9.376, 23.263], [1.412, 4.502, 14.469], [7.262, 5.919, 19.542], [9.646, 2.383, 21.873], [5.777, 0.667, 19.982], [7.078, 3.684, 15.758], [3.053, 4.11, 19.882], [9.318, 7.635, 23.684], [6.924, 5.882, 21.68], [4.461, 4.181, 18.384], [5.745, 4.114, 19.987], [6.921, 9.385, 21.675], [1.883, 5.755, 19.544], [0.572, 0.569, 20.066], [3.459, 9.039, 18.087], [5.752, 7.643, 19.753], [6.925, 2.392, 21.678], [0.75, 5.498, 17.877], [9.786, 4.027, 18.418], [1.673, 5.879, 21.68], [2.923, 2.379, 23.266], [6.877, 7.636, 23.633], [7.232, 9.346, 19.546], [8.271, 4.132, 19.805], [8.172, 9.382, 23.258], [4.393, 9.378, 21.873], [0.259, 0.633, 22.158], [8.173, 2.381, 23.262], [5.782, 2.401, 17.935], [8.173, 5.882, 23.265], [2.922, 5.877, 23.268], [0.258, 7.632, 22.159], [4.066, 7.629, 23.69], [4.5, 0.656, 18.217], [4.071, 4.128, 23.692], [8.322, 0.608, 19.761], [5.507, 7.63, 22.162], [1.012, 7.612, 19.898], [4.395, 5.88, 21.879], [9.819, 0.616, 18.31], [1.624, 7.629, 23.635], [0.262, 4.132, 22.163], [3.568, 6.17, 18.507], [1.908, 9.472, 19.51], [9.317, 0.63, 23.684], [9.644, 9.383, 21.867], [5.999, 5.676, 17.85], [4.065, 0.624, 23.686], [1.675, 2.389, 21.679], [9.436, 0.54, 16.237], [0.536, 4.15, 20.065], [3.096, 0.605, 19.716], [4.972, 7.63, 17.759], [5.512, 4.132, 22.166], [8.584, 5.759, 17.792], [1.972, 2.352, 19.583], [4.028, 6.932, 15.889], [4.398, 2.382, 21.879], [1.671, 9.38, 21.676], [9.321, 4.13, 23.686], [5.507, 0.63, 22.16], [8.503, 2.361, 17.967], [7.346, 5.739, 16.101], [1.628, 4.132, 23.641], [0.751, 9.661, 17.949], [9.645, 5.882, 21.876], [8.435, 9.126, 14.287], [8.567, 9.379, 17.903], [8.688, 2.361, 15.755], [5.449, 2.116, 13.526], [6.987, 1.012, 15.672], [4.282, 0.796, 16.191], [9.856, 3.877, 16.392], [6.751, 7.718, 16.407], [4.572, 7.052, 12.162], [7.67, 9.653, 16.1], [0.219, 5.562, 15.62], [5.995, 9.629, 17.858], [2.442, 8.689, 15.614], [0.52, 2.323, 18.215], [7.768, 5.385, 12.802], [5.382, 2.304, 15.548], [8.857, 5.912, 14.786], [3.334, 2.476, 18.073], [10.04, 7.649, 18.058], [5.975, 5.804, 14.45]]}, "structure_after_r2SCAN": {"cell_angstrom": [10.5, 10.5, 29.0], "elements": "O O Si O O Si O Si Si O O O Si O O O O O O O O O O Si O O O O O Si Si O Si Si O O O O Si O O O O Si Si O Si Si Si O O Si Si O Si O O O Si O O O Si O Si O O Si O O O Si O O Hf O O O Hf O Hf O O O O O O Hf O O Hf O O O O O Hf O Hf O Hf O Hf O Hf Hf O Hf Hf Hf O Hf O O Hf O O Hf O Hf O Hf O O O O O O O O Hf Hf O Hf O O O O Hf O Hf O O O O O Zr O O O O O Ca Zr Zr O Ca O Ca Zr O O Ca O", "tags": "10111001000001111011110001100110010111100010001010000010110100100001101012122121121112211211112112221122221222212121212211221221111211122221121211111111111111111111", "positions_angstrom": [[6.844, 7.138, 11.485], [4.267, 9.809, 8.916], [2.077, 1.794, 11.537], [10.024, 2.861, 13.723], [0.526, 2.24, 11.345], [1.011, 0.326, 6.869], [6.202, 9.382, 6.996], [5.825, 0.783, 12.258], [4.406, 6.244, 7.337], [1.91, 1.123, 5.767], [3.037, 5.492, 7.728], [6.726, 3.792, 5.308], [10.164, 8.204, 6.756], [1.174, 6.636, 10.025], [9.15, 0.74, 12.598], [2.059, 0.538, 12.597], [8.523, 3.147, 11.65], [7.624, 4.59, 7.726], [2.51, 9.282, 10.707], [6.761, 10.094, 12.83], [4.173, 5.157, 13.362], [2.66, 1.277, 10.109], [8.337, 10.475, 7.986], [10.288, 6.881, 9.297], [7.386, 8.302, 9.035], [1.944, 4.146, 9.504], [8.567, 9.188, 11.203], [5.408, 3.419, 7.59], [9.9, 5.67, 8.292], [3.044, 9.806, 12.189], [8.352, 9.826, 12.67], [10.489, 1.35, 7.574], [3.357, 1.663, 6.294], [2.217, 5.477, 10.466], [8.288, 2.269, 6.654], [1.752, 5.129, 12.028], [3.046, 2.927, 12.181], [3.7, 5.967, 10.567], [7.86, 7.898, 10.525], [9.252, 4.658, 5.804], [2.946, 2.609, 7.575], [0.332, 9.541, 6.143], [4.48, 0.023, 11.822], [2.288, 4.052, 7.903], [7.985, 3.82, 6.336], [8.599, 2.178, 9.29], [7.553, 2.583, 10.452], [4.647, 9.438, 7.375], [2.802, 10.29, 9.451], [0.233, 6.815, 6.121], [1.908, 10.267, 8.093], [6.268, 4.406, 8.579], [8.918, 1.454, 7.892], [4.84, 5.424, 5.972], [2.785, 4.316, 12.983], [10.433, 8.205, 8.37], [3.252, 8.637, 13.239], [6.612, 3.851, 10.046], [7.622, 9.087, 7.649], [9.113, 6.832, 10.419], [4.16, 0.255, 6.522], [5.475, 5.844, 8.546], [9.744, 2.216, 12.317], [4.175, 7.852, 7.128], [10.364, 5.351, 6.759], [8.543, 8.26, 6.596], [1.026, 4.237, 6.902], [5.026, 5.307, 14.792], [4.949, 3.973, 15.765], [4.233, 2.712, 5.378], [6.588, 1.398, 10.936], [5.255, 3.833, 5.993], [1.208, 7.09, 15.68], [7.588, 0.254, 23.282], [7.784, 1.981, 19.195], [7.591, 3.753, 23.292], [2.337, 0.252, 23.283], [8.999, 7.242, 19.475], [3.632, 8.994, 22.914], [2.128, 4.163, 14.423], [7.93, 5.563, 19.208], [10.358, 2.001, 21.523], [6.465, 0.282, 19.654], [7.626, 3.331, 15.492], [3.711, 3.75, 19.546], [10.03, 7.253, 23.335], [7.636, 5.5, 21.331], [5.107, 3.843, 18.079], [6.423, 3.744, 19.653], [7.633, 9.003, 21.325], [2.535, 5.394, 19.193], [1.23, 0.19, 19.698], [4.133, 8.692, 17.834], [6.441, 7.284, 19.424], [7.637, 2.01, 21.329], [1.372, 5.145, 17.556], [10.434, 3.662, 18.089], [2.385, 5.498, 21.331], [3.635, 1.997, 22.916], [7.589, 7.255, 23.284], [7.916, 8.978, 19.215], [8.939, 3.761, 19.478], [8.884, 9.0, 22.909], [5.105, 8.996, 21.523], [0.971, 0.251, 21.809], [8.885, 1.999, 22.913], [6.419, 2.034, 17.632], [8.885, 5.5, 22.916], [3.634, 5.495, 22.918], [0.97, 7.25, 21.81], [4.778, 7.247, 23.341], [5.151, 0.276, 17.935], [4.783, 3.746, 23.343], [9.004, 0.247, 19.416], [6.219, 7.248, 21.813], [1.678, 7.256, 19.558], [5.107, 5.498, 21.53], [10.475, 0.257, 17.935], [2.337, 7.247, 23.286], [0.974, 3.751, 21.813], [4.218, 5.826, 18.198], [2.568, 9.12, 19.175], [10.029, 0.248, 23.334], [10.356, 9.002, 21.517], [6.627, 5.322, 17.548], [4.777, 0.242, 23.336], [2.387, 2.007, 21.33], [10.008, 0.2, 15.881], [1.219, 3.758, 19.718], [3.748, 0.259, 19.409], [5.625, 7.277, 17.423], [6.224, 3.75, 21.817], [9.214, 5.424, 17.492], [2.621, 2.0, 19.219], [4.627, 6.674, 15.607], [5.11, 2.0, 21.529], [2.383, 8.998, 21.327], [10.033, 3.749, 23.337], [6.219, 0.248, 21.811], [9.144, 1.99, 17.625], [7.953, 5.36, 15.807], [2.34, 3.75, 23.291], [1.465, 9.323, 17.548], [10.357, 5.5, 21.527], [8.762, 8.914, 13.923], [9.238, 9.016, 17.58], [9.244, 2.033, 15.421], [5.652, 1.923, 13.378], [7.542, 0.704, 15.349], [4.879, 0.381, 15.936], [10.373, 3.584, 16.083], [7.374, 7.357, 16.131], [4.666, 7.138, 12.033], [8.216, 9.34, 15.833], [0.753, 5.254, 15.307], [6.666, 9.296, 17.522], [2.858, 8.532, 15.552], [1.171, 1.963, 17.838], [8.174, 5.53, 12.515], [5.899, 1.984, 15.363], [9.399, 5.666, 14.472], [3.991, 2.121, 17.732], [10.667, 7.284, 17.76], [6.549, 5.483, 14.221]]}, "run_times": ["melt and quench of 2 cells with the learned potential PET-MAD, 64 runs (164 atoms): 1,963 to 5,732 s each on 4 vCPUs (AMD EPYC, Intel Xeon).", "r²SCAN relaxation, 127 runs (164 atoms): 104 to 916 s each on 16 vCPUs (AMD EPYC, Intel Xeon).", "HSE06 single point, 4 runs (164 atoms): 477 to 692 s each on 16 vCPUs (AMD EPYC, Intel Xeon)."]}